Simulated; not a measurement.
{"formula": "Sr2Pb", "space_group": "Pnma", "property": "infrared spectrum", "method": {"name": "r²SCAN, from the harmonic vibrations at Γ and the Born charges", "program": "dft", "known_error": "In our tests of r²SCAN on 200 measured infrared and Raman lines of 41 crystals, half of the frequencies were within 1.6% and nine in ten within 7%, soft ones worst, but no intensity was compared with a measurement."}, "notes": ["By symmetry, the optical modes are 6Ag + 3B1g + 6B2g + 3B3g, seen in Raman spectra alone; 5B1u + 2B2u + 5B3u, seen in infrared spectra alone; and 3Au, seen in neither.", "The lines are at their harmonic, transverse frequencies. Stability away from Γ wasn't calculated. Intensities are areas, averaged over directions and for a mole of the formula as it's written. A relative one has the largest as 100, and is null where symmetry forbids the line. Brackets give the direction of the field that is absorbed. Only the main shares of the kinetic energy are given.", "The remaining notes are on the crystal's structure and ground state.", "The ground state's two gaps alone don't show whether spin–orbit coupling has inverted the bands.", "Without spin–orbit coupling, the gap in r²SCAN of a compound of Pb, Bi or Po can be far wider than the real one, as it is in PbTe and Bi₂Te₃.", "With spin–orbit coupling a gap in r²SCAN is usually too narrow, unless the bands are inverted, so it needn't be nearer the real one than the gap without."], "caution": "Some of these results are doubtful; see the notes after them.", "structure": {"cell": {"a": 8.518, "b": 5.429, "c": 10.152}, "sites": [["Sr", "4c", 0.0198, 0.25, 0.1797], ["Sr", "4c", 0.1548, 0.25, 0.575], ["Pb", "4c", 0.2517, 0.25, 0.895]], "relaxed_in": "r²SCAN", "starting_structure": "a measured one from the Crystallography Open Database"}, "values": {"infrared_active_lines": 12, "strongest_line_cm-1": 77, "its_intensity_km_per_mol": 135, "total_intensity_km_per_mol": 418, "highest_polar_longitudinal_frequency_cm-1": 126, "lines": [{"frequency_cm-1": 39, "symmetry": "Au", "relative_intensity": null, "raman_active": false, "kinetic_energy": "Pb 75%, Sr 25%"}, {"frequency_cm-1": 43, "symmetry": "B1u (∥ c)", "relative_intensity": 5, "raman_active": false, "kinetic_energy": "Pb 64%, Sr 36%"}, {"frequency_cm-1": 46, "symmetry": "Ag", "relative_intensity": null, "raman_active": true, "kinetic_energy": "Pb 73%, Sr 27%"}, {"frequency_cm-1": 52, "symmetry": "B3g", "relative_intensity": null, "raman_active": true, "kinetic_energy": "Pb 85%, Sr 15%"}, {"frequency_cm-1": 53, "symmetry": "B1g", "relative_intensity": null, "raman_active": true, "kinetic_energy": "Pb 69%, Sr 31%"}, {"frequency_cm-1": 54, "symmetry": "B3u (∥ a)", "relative_intensity": 15, "raman_active": false, "kinetic_energy": "Sr 57%, Pb 43%"}, {"frequency_cm-1": 58, "symmetry": "Ag", "relative_intensity": null, "raman_active": true, "kinetic_energy": "Pb 87%"}, {"frequency_cm-1": 61, "symmetry": "B2g", "relative_intensity": null, "raman_active": true, "kinetic_energy": "Pb 89%"}, {"frequency_cm-1": 67, "symmetry": "Ag", "relative_intensity": null, "raman_active": true, "kinetic_energy": "Sr 93%"}, {"frequency_cm-1": 72, "symmetry": "B1g", "relative_intensity": null, "raman_active": true, "kinetic_energy": "Sr 76%, Pb 24%"}, {"frequency_cm-1": 73, "symmetry": "B2g", "relative_intensity": null, "raman_active": true, "kinetic_energy": "Pb 79%, Sr 21%"}, {"frequency_cm-1": 74, "symmetry": "Au", "relative_intensity": null, "raman_active": false, "kinetic_energy": "Sr 92%"}, {"frequency_cm-1": 74, "symmetry": "B1u (∥ c)", "relative_intensity": 24, "raman_active": false, "kinetic_energy": "Sr 61%, Pb 39%"}, {"frequency_cm-1": 77, "symmetry": "B2g", "relative_intensity": null, "raman_active": true, "kinetic_energy": "Sr 85%, Pb 15%"}, {"frequency_cm-1": 77, "symmetry": "B3u (∥ a)", "relative_intensity": 69, "raman_active": false, "kinetic_energy": "Sr 56%, Pb 44%"}, {"frequency_cm-1": 77, "symmetry": "B2u (∥ b)", "relative_intensity": 100, "raman_active": false, "kinetic_energy": "Sr 66%, Pb 34%"}, {"frequency_cm-1": 78, "symmetry": "Ag", "relative_intensity": null, "raman_active": true, "kinetic_energy": "Sr 89%"}, {"frequency_cm-1": 79, "symmetry": "B3g", "relative_intensity": null, "raman_active": true, "kinetic_energy": "Sr 96%"}, {"frequency_cm-1": 84, "symmetry": "B3u (∥ a)", "relative_intensity": 10, "raman_active": false, "kinetic_energy": "Sr 62%, Pb 38%"}, {"frequency_cm-1": 89, "symmetry": "B1u (∥ c)", "relative_intensity": 60, "raman_active": false, "kinetic_energy": "Sr 70%, Pb 30%"}, {"frequency_cm-1": 95, "symmetry": "B2g", "relative_intensity": null, "raman_active": true, "kinetic_energy": "Sr 94%"}, {"frequency_cm-1": 100, "symmetry": "B3u (∥ a)", "relative_intensity": 5, "raman_active": false, "kinetic_energy": "Sr 81%, Pb 19%"}, {"frequency_cm-1": 102, "symmetry": "B2g", "relative_intensity": null, "raman_active": true, "kinetic_energy": "Sr 93%"}, {"frequency_cm-1": 115, "symmetry": "Ag", "relative_intensity": null, "raman_active": true, "kinetic_energy": "Sr 98%"}, {"frequency_cm-1": 116, "symmetry": "Au", "relative_intensity": null, "raman_active": false, "kinetic_energy": "Sr 83%, Pb 17%"}, {"frequency_cm-1": 117, "symmetry": "B2u (∥ b)", "relative_intensity": 10, "raman_active": false, "kinetic_energy": "Sr 88%"}, {"frequency_cm-1": 120, "symmetry": "B3u (∥ a)", "relative_intensity": 0, "raman_active": false, "kinetic_energy": "Sr 98%"}, {"frequency_cm-1": 120, "symmetry": "Ag", "relative_intensity": null, "raman_active": true, "kinetic_energy": "Sr 81%, Pb 19%"}, {"frequency_cm-1": 121, "symmetry": "B1u (∥ c)", "relative_intensity": 0, "raman_active": false, "kinetic_energy": "Sr 100%"}, {"frequency_cm-1": 122, "symmetry": "B3g", "relative_intensity": null, "raman_active": true, "kinetic_energy": "Sr 89%"}, {"frequency_cm-1": 123, "symmetry": "B1u (∥ c)", "relative_intensity": 14, "raman_active": false, "kinetic_energy": "Sr 87%"}, {"frequency_cm-1": 132, "symmetry": "B1g", "relative_intensity": null, "raman_active": true, "kinetic_energy": "Sr 93%"}, {"frequency_cm-1": 133, "symmetry": "B2g", "relative_intensity": null, "raman_active": true, "kinetic_energy": "Sr 96%"}]}, "ground_state": {"method": "r²SCAN", "program": "dft", "energy_above_hull_meV_per_atom": 0, "magnetic_order": "none"}, "notes_on_the_results": {"notes": ["The Born charges, as means over directions and each element's atoms, are 1.82 for Sr and −3.63 for Pb. A line's dipole needn't follow from the mean Born charges, since their principal values run from 1.27 to 2.44 for Sr.", "Spin–orbit coupling may invert the bands, and these values, which leave it out, could then be far off."]}, "run_times": {"this_property": ["r²SCAN DFPT Γ-point phonons, permittivity and Born charges with their ground state (12 atoms, 90 k-points, further k-points of its own for the field's response): 2.6 min on 16 vCPUs (AMD EPYC)."]}}